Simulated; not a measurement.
{"material": "amorphous Zr₀.₈Ca₀.₂O₁.₈ on 4H-SiC", "family": "amorphous insulators on GaN and silicon carbide", "design": {"channel": "4H-SiC", "host": "Zr", "guest": "Ca", "share": 0.2, "nitrogen": 0}, "what": "one periodic stack of amorphous Zr₀.₈Ca₀.₂O₁.₈ and 4H-SiC(0001), with two interfaces", "formula": "Ca7Zr28C120H24O75Si120", "method": "Quenched from the melt with the learned potential PET-MAD, and partly relaxed in r²SCAN with the channel's inner planes held. The barriers use this stack's line-up, HSE06 edges for the channel, and dielectric-dependent PBE0 edges for the vibrating glass. The channel is two mirrored halves, whose backs are capped with hydrogen and face each other across a gap.", "check_against_measurements": {"summary": "Barriers for holes were compared with 18 photoemission values from three groups, mostly of simple oxides on GaN. A change of insulator within one group's values was 0.63 eV off, against 1.03 eV for predicting no change, but among the metal oxides alone it was hardly better than predicting no change. Barriers for electrons failed the same check (1.6 eV off, no better than no change), and oxynitrides, the interface's own dipole and the other properties are unchecked.", "properties": {"barrier for holes": {"bar": "missed, with an error in a change of 0.63 eV, where 0.5 was allowed and predicting no change gives 1.03", "least_change_taken_as_resolved": "0.65 eV"}}, "failed": {"barrier for electrons": "an error in a change of 1.63 eV, against a bar of 0.50 and 1.60 for predicting no change"}}, "known_limit": "Against 12 measured cases on GaN and SiC, ten of this method's conduction edges were within about 0.8 eV, as often high as low. MgO's was about 3 eV too low, and that of an oxide of Al and Ti 1.5 eV too high. So a change in the barrier for electrons between insulators was no better than predicting none.", "caveats": ["By our own rule, a cell is partly crystallised if its cations' strongest Bragg peak is over half a perfect crystal's. Glassy ones have 0.15 to 0.4 of it, and some lie between.", "The hybrid's gaps of these glasses can miss those of real films by about 2 eV either way. Silica's is 9.9 eV against a measured 8.9 (Afanas'ev and Stesmans, 2000), and MgO's barriers on GaN are 2.3 eV for holes and 0.1 for electrons, against a measured 1.2 and 2.8 (Supardan and colleagues, 2019)."], "quench_ps": 13.8, "partly_crystallised": false, "strongest_bragg_peak_of_the_cations": 0.4, "barriers_ev": {"electrons": 0.265, "holes": 2.416}, "r2scan_gap_at_one_k_point_ev": 2.313, "largest_force_left_ev_angstrom": 0.134, "structure_from_learned_potential": {"lattice_angstrom": [[9.228, 5.328, 0.0], [-9.228, 5.328, 0.0], [0.0, 0.0, 44.663]], "sites_fractional": [["Si", 0.0056, 0.506, 0.6129], ["Si", 0.1714, 0.8377, 0.6145], ["Si", 0.0065, 0.0066, 0.6144], ["Si", 0.1731, 0.3394, 0.6129], ["Si", 0.3396, 0.6706, 0.6143], ["Si", 0.3414, 0.1701, 0.6146], ["Si", 0.5014, 0.5011, 0.6146], ["Si", 0.6716, 0.8412, 0.6121], ["Si", 0.5057, 0.0058, 0.6119], ["Si", 0.6717, 0.3358, 0.6136], ["Si", 0.8368, 0.6696, 0.6135], ["Si", 0.8426, 0.1734, 0.6146], ["C", 0.1737, 0.6725, 0.6], ["C", 0.3368, 0.0028, 0.5995], ["C", 0.1734, 0.1708, 0.6002], ["C", 0.3384, 0.5051, 0.5994], ["C", 0.5031, 0.8368, 0.5992], ["C", 0.5046, 0.3366, 0.6], ["C", 0.6692, 0.67, 0.6005], ["C", 0.8402, 0.0058, 0.5996], ["C", 0.674, 0.1706, 0.5994], ["C", 0.8366, 0.5035, 0.5996], ["C", 0.0039, 0.8374, 0.6002], ["C", 0.0055, 0.3386, 0.5994], ["Si", 0.1682, 0.6679, 0.5575], ["Si", 0.3334, 0.0003, 0.5573], ["Si", 0.1679, 0.1671, 0.5576], ["Si", 0.334, 0.501, 0.5573], ["Si", 0.5, 0.8335, 0.557], ["Si", 0.5003, 0.3337, 0.5576], ["Si", 0.6669, 0.6668, 0.5575], ["Si", 0.8348, 0.0013, 0.5573], ["Si", 0.6683, 0.1674, 0.5572], ["Si", 0.8336, 0.5005, 0.5573], ["Si", 0.0007, 0.8341, 0.5576], ["Si", 0.0006, 0.334, 0.5573], ["C", 0.1667, 0.5, 0.5432], ["C", 0.3333, 0.8333, 0.5432], ["C", 0.1667, 1.0, 0.5432], ["C", 0.3333, 0.3333, 0.5432], ["C", 0.5, 0.6667, 0.5432], ["C", 0.5, 0.1667, 0.5432], ["C", 0.6667, 0.5, 0.5432], ["C", 0.8333, 0.8333, 0.5432], ["C", 0.6667, 1.0, 0.5432], ["C", 0.8333, 0.3333, 0.5432], ["C", 0.0, 0.6667, 0.5432], ["C", 0.0, 0.1667, 0.5432], ["Si", 0.1667, 0.5, 0.5008], ["Si", 0.3333, 0.8333, 0.5008], ["Si", 0.1667, 1.0, 0.5008], ["Si", 0.3333, 0.3333, 0.5008], ["Si", 0.5, 0.6667, 0.5008], ["Si", 0.5, 0.1667, 0.5008], ["Si", 0.6667, 0.5, 0.5008], ["Si", 0.8333, 0.8333, 0.5008], ["Si", 0.6667, 1.0, 0.5008], ["Si", 0.8333, 0.3333, 0.5008], ["Si", 0.0, 0.6667, 0.5008], ["Si", 0.0, 0.1667, 0.5008], ["C", 0.1667, 0.6667, 0.4867], ["C", 0.3333, 0.0, 0.4867], ["C", 0.1667, 0.1667, 0.4867], ["C", 0.3333, 0.5, 0.4867], ["C", 0.5, 0.8333, 0.4867], ["C", 0.5, 0.3333, 0.4867], ["C", 0.6667, 0.6667, 0.4867], ["C", 0.8333, 0.0, 0.4867], ["C", 0.6667, 0.1667, 0.4867], ["C", 0.8333, 0.5, 0.4867], ["C", 0.0, 0.8333, 0.4867], ["C", 0.0, 0.3333, 0.4867], ["Si", 0.1667, 0.6667, 0.4444], ["Si", 0.3333, 0.0, 0.4444], ["Si", 0.1667, 0.1667, 0.4444], ["Si", 0.3333, 0.5, 0.4444], ["Si", 0.5, 0.8333, 0.4444], ["Si", 0.5, 0.3333, 0.4444], ["Si", 0.6667, 0.6667, 0.4444], ["Si", 0.8333, 0.0, 0.4444], ["Si", 0.6667, 0.1667, 0.4444], ["Si", 0.8333, 0.5, 0.4444], ["Si", 0.0, 0.8333, 0.4444], ["Si", 0.0, 0.3333, 0.4444], ["C", 1.0, 0.5, 0.4305], ["C", 0.1667, 0.8333, 0.4305], ["C", 0.0, 0.0, 0.4305], ["C", 0.1667, 0.3333, 0.4305], ["C", 0.3333, 0.6667, 0.4305], ["C", 0.3333, 0.1667, 0.4305], ["C", 0.5, 0.5, 0.4305], ["C", 0.6667, 0.8333, 0.4305], ["C", 0.5, 1.0, 0.4305], ["C", 0.6667, 0.3333, 0.4305], ["C", 0.8333, 0.6667, 0.4305], ["C", 0.8333, 0.1667, 0.4305], ["Si", 1.0, 0.5, 0.3881], ["Si", 0.1667, 0.8333, 0.3881], ["Si", 0.0, 0.0, 0.3881], ["Si", 0.1667, 0.3333, 0.3881], ["Si", 0.3333, 0.6667, 0.3881], ["Si", 0.3333, 0.1667, 0.3881], ["Si", 0.5, 0.5, 0.3881], ["Si", 0.6667, 0.8333, 0.3881], ["Si", 0.5, 1.0, 0.3881], ["Si", 0.6667, 0.3333, 0.3881], ["Si", 0.8333, 0.6667, 0.3881], ["Si", 0.8333, 0.1667, 0.3881], ["C", 0.1667, 0.6667, 0.374], ["C", 0.3333, 0.0, 0.374], ["C", 0.1667, 0.1667, 0.374], ["C", 0.3333, 0.5, 0.374], ["C", 0.5, 0.8333, 0.374], ["C", 0.5, 0.3333, 0.374], ["C", 0.6667, 0.6667, 0.374], ["C", 0.8333, 0.0, 0.374], ["C", 0.6667, 0.1667, 0.374], ["C", 0.8333, 0.5, 0.374], ["C", 0.0, 0.8333, 0.374], ["C", 0.0, 0.3333, 0.374], ["H", 0.1667, 0.6667, 0.35], ["H", 0.3333, 0.0, 0.35], ["H", 0.1667, 0.1667, 0.35], ["H", 0.3333, 0.5, 0.35], ["H", 0.5, 0.8333, 0.35], ["H", 0.5, 0.3333, 0.35], ["H", 0.6667, 0.6667, 0.35], ["H", 0.8333, 0.0, 0.35], ["H", 0.6667, 0.1667, 0.35], ["H", 0.8333, 0.5, 0.35], ["H", 0.0, 0.8333, 0.35], ["H", 0.0, 0.3333, 0.35], ["Si", 0.9943, 0.5001, 0.0007], ["Si", 0.165, 0.8325, 0.9993], ["Si", 0.9995, 0.0036, 0.9995], ["Si", 0.1643, 0.3357, 0.999], ["Si", 0.3309, 0.6661, 0.0], ["Si", 0.3309, 0.1663, 0.9992], ["Si", 0.499, 0.4983, 0.0005], ["Si", 0.6641, 0.8334, 0.9998], ["Si", 0.497, 0.9988, 0.999], ["Si", 0.6612, 0.3318, 0.9973], ["Si", 0.8306, 0.6727, 0.9986], ["Si", 0.8355, 0.1721, 0.0004], ["C", 0.1643, 0.6658, 0.014], ["C", 0.3319, 0.0002, 0.0133], ["C", 0.1661, 0.1694, 0.0132], ["C", 0.3325, 0.5001, 0.0135], ["C", 0.4978, 0.8336, 0.0137], ["C", 0.4984, 0.332, 0.0136], ["C", 0.6636, 0.6674, 0.0141], ["C", 0.8311, 0.0016, 0.0135], ["C", 0.6647, 0.1677, 0.0128], ["C", 0.8268, 0.5011, 0.0126], ["C", 0.9994, 0.8357, 0.0134], ["C", 0.9997, 0.3358, 0.0147], ["Si", 0.1663, 0.6665, 0.0563], ["Si", 0.3331, 0.0001, 0.0559], ["Si", 0.1667, 0.1672, 0.0559], ["Si", 0.3331, 0.4999, 0.0562], ["Si", 0.4997, 0.8335, 0.0562], ["Si", 0.5002, 0.3331, 0.0561], ["Si", 0.6662, 0.6668, 0.0563], ["Si", 0.8328, 0.0002, 0.0561], ["Si", 0.6662, 0.1672, 0.0558], ["Si", 0.8315, 0.5, 0.0556], ["Si", 1.0, 0.8337, 0.0559], ["Si", 0.0002, 0.3337, 0.0566], ["C", 0.1667, 0.5, 0.0703], ["C", 0.3333, 0.8333, 0.0703], ["C", 0.1667, 1.0, 0.0703], ["C", 0.3333, 0.3333, 0.0703], ["C", 0.5, 0.6667, 0.0703], ["C", 0.5, 0.1667, 0.0703], ["C", 0.6667, 0.5, 0.0703], ["C", 0.8333, 0.8333, 0.0703], ["C", 0.6667, 1.0, 0.0703], ["C", 0.8333, 0.3333, 0.0703], ["C", 0.0, 0.6667, 0.0703], ["C", 0.0, 0.1667, 0.0703], ["Si", 0.1667, 0.5, 0.1127], ["Si", 0.3333, 0.8333, 0.1127], ["Si", 0.1667, 1.0, 0.1127], ["Si", 0.3333, 0.3333, 0.1127], ["Si", 0.5, 0.6667, 0.1127], ["Si", 0.5, 0.1667, 0.1127], ["Si", 0.6667, 0.5, 0.1127], ["Si", 0.8333, 0.8333, 0.1127], ["Si", 0.6667, 1.0, 0.1127], ["Si", 0.8333, 0.3333, 0.1127], ["Si", 0.0, 0.6667, 0.1127], ["Si", 0.0, 0.1667, 0.1127], ["C", 0.1667, 0.6667, 0.1269], ["C", 0.3333, 0.0, 0.1269], ["C", 0.1667, 0.1667, 0.1269], ["C", 0.3333, 0.5, 0.1269], ["C", 0.5, 0.8333, 0.1269], ["C", 0.5, 0.3333, 0.1269], ["C", 0.6667, 0.6667, 0.1269], ["C", 0.8333, 0.0, 0.1269], ["C", 0.6667, 0.1667, 0.1269], ["C", 0.8333, 0.5, 0.1269], ["C", 0.0, 0.8333, 0.1269], ["C", 0.0, 0.3333, 0.1269], ["Si", 0.1667, 0.6667, 0.1691], ["Si", 0.3333, 0.0, 0.1691], ["Si", 0.1667, 0.1667, 0.1691], ["Si", 0.3333, 0.5, 0.1691], ["Si", 0.5, 0.8333, 0.1691], ["Si", 0.5, 0.3333, 0.1691], ["Si", 0.6667, 0.6667, 0.1691], ["Si", 0.8333, 0.0, 0.1691], ["Si", 0.6667, 0.1667, 0.1691], ["Si", 0.8333, 0.5, 0.1691], ["Si", 0.0, 0.8333, 0.1691], ["Si", 0.0, 0.3333, 0.1691], ["C", 1.0, 0.5, 0.1831], ["C", 0.1667, 0.8333, 0.1831], ["C", 0.0, 0.0, 0.1831], ["C", 0.1667, 0.3333, 0.1831], ["C", 0.3333, 0.6667, 0.1831], ["C", 0.3333, 0.1667, 0.1831], ["C", 0.5, 0.5, 0.1831], ["C", 0.6667, 0.8333, 0.1831], ["C", 0.5, 1.0, 0.1831], ["C", 0.6667, 0.3333, 0.1831], ["C", 0.8333, 0.6667, 0.1831], ["C", 0.8333, 0.1667, 0.1831], ["Si", 1.0, 0.5, 0.2255], ["Si", 0.1667, 0.8333, 0.2255], ["Si", 0.0, 0.0, 0.2255], ["Si", 0.1667, 0.3333, 0.2255], ["Si", 0.3333, 0.6667, 0.2255], ["Si", 0.3333, 0.1667, 0.2255], ["Si", 0.5, 0.5, 0.2255], ["Si", 0.6667, 0.8333, 0.2255], ["Si", 0.5, 1.0, 0.2255], ["Si", 0.6667, 0.3333, 0.2255], ["Si", 0.8333, 0.6667, 0.2255], ["Si", 0.8333, 0.1667, 0.2255], ["C", 0.1667, 0.6667, 0.2396], ["C", 0.3333, 0.0, 0.2396], ["C", 0.1667, 0.1667, 0.2396], ["C", 0.3333, 0.5, 0.2396], ["C", 0.5, 0.8333, 0.2396], ["C", 0.5, 0.3333, 0.2396], ["C", 0.6667, 0.6667, 0.2396], ["C", 0.8333, 0.0, 0.2396], ["C", 0.6667, 0.1667, 0.2396], ["C", 0.8333, 0.5, 0.2396], ["C", 0.0, 0.8333, 0.2396], ["C", 0.0, 0.3333, 0.2396], ["H", 0.1667, 0.6667, 0.2636], ["H", 0.3333, 0.0, 0.2636], ["H", 0.1667, 0.1667, 0.2636], ["H", 0.3333, 0.5, 0.2636], ["H", 0.5, 0.8333, 0.2636], ["H", 0.5, 0.3333, 0.2636], ["H", 0.6667, 0.6667, 0.2636], ["H", 0.8333, 0.0, 0.2636], ["H", 0.6667, 0.1667, 0.2636], ["H", 0.8333, 0.5, 0.2636], ["H", 0.0, 0.8333, 0.2636], ["H", 0.0, 0.3333, 0.2636], ["O", 0.9942, 0.838, 0.6943], ["O", 0.7978, 0.269, 0.847], ["O", 0.5723, 0.405, 0.7714], ["Zr", 0.0191, 0.2244, 0.6829], ["O", 0.6311, 0.4104, 0.9005], ["O", 0.6737, 0.8569, 0.6491], ["O", 0.1735, 0.8444, 0.7848], ["O", 0.1729, 0.8245, 0.9632], ["O", 0.7555, 0.1153, 0.781], ["O", 0.99, 0.0077, 0.9632], ["Zr", 0.7353, 0.4967, 0.7388], ["Zr", 0.187, 0.0263, 0.6826], ["O", 0.3929, 0.4852, 0.7263], ["O", 0.9705, 0.0508, 0.7631], ["Zr", 0.8555, 0.8786, 0.932], ["O", 0.3568, 0.4178, 0.8421], ["Ca", 0.6621, 0.8887, 0.8025], ["Zr", 0.3013, 0.8942, 0.7401], ["O", 0.1645, 0.8393, 0.6516], ["O", 0.8788, 0.6926, 0.7669], ["O", 0.936, 0.2561, 0.7225], ["O", 0.8702, 0.4844, 0.706], ["Zr", 0.4995, 0.4588, 0.8092], ["O", 0.031, 0.5901, 0.8181], ["Zr", 0.004, 0.6543, 0.6799], ["Zr", 0.0343, 0.4774, 0.7343], ["O", 0.975, 0.7647, 0.855], ["O", 0.3381, 0.1759, 0.9626], ["O", 0.0968, 0.5671, 0.9138], ["Zr", 0.6713, 0.1253, 0.9344], ["O", 0.982, 0.4936, 0.9643], ["O", 0.5129, 0.2287, 0.8302], ["Zr", 0.4793, 0.6865, 0.7445], ["O", 0.6455, 0.3198, 0.9593], ["O", 0.498, 0.4908, 0.9629], ["Zr", 0.9445, 0.8707, 0.7405], ["O", 0.684, 0.8482, 0.7511], ["O", 0.5554, 0.1115, 0.8946], ["O", 0.8479, 0.414, 0.7628], ["Zr", 0.5025, 0.658, 0.9338], ["O", 0.2008, 0.2141, 0.6969], ["Ca", 0.472, 0.8987, 0.8716], ["O", 0.9787, 0.801, 0.9144], ["Zr", 0.2561, 0.3212, 0.8795], ["O", 0.3944, 0.7974, 0.769], ["Zr", 0.2324, 0.7065, 0.8005], ["O", 0.427, 0.0775, 0.7678], ["Zr", 0.3482, 0.4986, 0.6822], ["O", 0.2689, 0.1986, 0.7916], ["O", 0.3566, 0.677, 0.652], ["Zr", 0.91, 0.6905, 0.8137], ["O", 0.4954, 0.6238, 0.7899], ["O", 0.8452, 0.1926, 0.9633], ["Ca", 0.6468, 0.2435, 0.7872], ["O", 0.1451, 0.4528, 0.6972], ["O", 0.3385, 0.6685, 0.9629], ["Zr", 0.023, 0.3715, 0.9337], ["O", 0.013, 0.0164, 0.6515], ["O", 0.0129, 0.2012, 0.8336], ["O", 0.0658, 0.2921, 0.894], ["O", 0.3026, 0.1796, 0.8968], ["O", 0.0099, 0.525, 0.6489], ["Zr", 0.7855, 0.0653, 0.7401], ["Ca", 0.96, 0.3558, 0.8075], ["Zr", 0.246, 0.7541, 0.9296], ["O", 0.3867, 0.453, 0.9109], ["O", 0.3852, 0.7773, 0.7152], ["O", 0.1722, 0.0275, 0.8375], ["O", 0.6679, 0.3234, 0.6499], ["O", 0.3666, 0.0172, 0.6997], ["O", 0.8751, 0.988, 0.705], ["O", 0.7002, 0.9533, 0.8518], ["Zr", 0.1128, 0.9289, 0.8822], ["O", 0.8815, 0.8749, 0.8125], ["Ca", 0.768, 0.7812, 0.8632], ["O", 0.8663, 0.1839, 0.651], ["Ca", 0.8546, 0.5533, 0.9283], ["O", 0.6619, 0.824, 0.9625], ["O", 0.1189, 0.6973, 0.7211], ["Zr", 0.4588, 0.3197, 0.9321], ["O", 0.4182, 0.7475, 0.9084], ["O", 0.1647, 0.9859, 0.7336], ["O", 0.5033, 0.9974, 0.962], ["O", 0.7001, 0.5642, 0.8278], ["Ca", 0.3507, 0.2495, 0.7425], ["Zr", 0.5633, 0.1892, 0.6833], ["O", 0.511, 0.009, 0.6488], ["O", 0.8385, 0.6736, 0.651], ["Zr", 0.0541, 0.0807, 0.8074], ["Zr", 0.3351, 0.051, 0.8101], ["O", 0.1545, 0.3451, 0.9624], ["O", 0.6395, 0.0584, 0.7046], ["O", 0.7603, 0.676, 0.717], ["O", 0.5706, 0.3223, 0.7144], ["O", 0.7553, 0.0175, 0.9137], ["O", 0.3509, 0.1585, 0.6514], ["O", 0.9538, 0.9972, 0.8852], ["O", 0.2643, 0.8792, 0.8939], ["O", 0.8241, 0.689, 0.9625], ["Zr", 0.8604, 0.1308, 0.8741], ["Zr", 0.7833, 0.7976, 0.6798], ["O", 0.6771, 0.716, 0.909], ["O", 0.3701, 0.8826, 0.8265], ["O", 0.4865, 0.495, 0.6511], ["O", 0.1517, 0.5184, 0.7722], ["Zr", 0.5081, 0.8628, 0.6794], ["Zr", 0.6442, 0.2836, 0.8695], ["O", 0.1805, 0.3489, 0.6495], ["O", 0.5623, 0.7145, 0.6953], ["O", 0.8264, 0.2993, 0.9084]]}, "structure_after_r2scan": {"lattice_angstrom": [[9.228, 5.328, 0.0], [-9.228, 5.328, 0.0], [0.0, 0.0, 44.663]], "sites_fractional": [["Si", 0.0033, 0.5016, 0.6127], ["Si", 0.168, 0.8331, 0.6144], ["Si", 0.004, 0.0029, 0.6144], ["Si", 0.1711, 0.3358, 0.613], ["Si", 0.3368, 0.6675, 0.6141], ["Si", 0.3389, 0.1662, 0.615], ["Si", 0.4997, 0.4984, 0.6146], ["Si", 0.6695, 0.8379, 0.6122], ["Si", 0.5035, 0.0022, 0.6119], ["Si", 0.6693, 0.3324, 0.6137], ["Si", 0.8341, 0.6653, 0.6132], ["Si", 0.8401, 0.1696, 0.6145], ["C", 0.1711, 0.669, 0.5999], ["C", 0.3344, 0.9995, 0.5997], ["C", 0.1717, 0.1678, 0.6005], ["C", 0.3363, 0.502, 0.5995], ["C", 0.5014, 0.834, 0.5992], ["C", 0.5023, 0.3336, 0.6003], ["C", 0.6674, 0.6673, 0.6004], ["C", 0.8379, 0.0025, 0.5997], ["C", 0.6719, 0.1677, 0.5995], ["C", 0.8346, 0.4998, 0.5995], ["C", 0.0015, 0.8341, 0.6003], ["C", 0.0039, 0.3351, 0.5994], ["Si", 0.1679, 0.6673, 0.5574], ["Si", 0.333, 0.9998, 0.5574], ["Si", 0.1677, 0.1667, 0.5577], ["Si", 0.3337, 0.5004, 0.5573], ["Si", 0.4997, 0.833, 0.557], ["Si", 0.4999, 0.3331, 0.5577], ["Si", 0.6665, 0.6664, 0.5575], ["Si", 0.8344, 0.0007, 0.5573], ["Si", 0.6681, 0.167, 0.5573], ["Si", 0.8331, 0.4997, 0.5572], ["Si", 0.0003, 0.8336, 0.5576], ["Si", 0.0004, 0.3335, 0.5573], ["C", 0.1667, 0.5, 0.5432], ["C", 0.3333, 0.8333, 0.5432], ["C", 0.1667, 1.0, 0.5432], ["C", 0.3333, 0.3333, 0.5432], ["C", 0.5, 0.6667, 0.5432], ["C", 0.5, 0.1667, 0.5432], ["C", 0.6667, 0.5, 0.5432], ["C", 0.8333, 0.8333, 0.5432], ["C", 0.6667, 1.0, 0.5432], ["C", 0.8333, 0.3333, 0.5432], ["C", 0.0, 0.6667, 0.5432], ["C", 0.0, 0.1667, 0.5432], ["Si", 0.1667, 0.5, 0.5008], ["Si", 0.3333, 0.8333, 0.5008], ["Si", 0.1667, 1.0, 0.5008], ["Si", 0.3333, 0.3333, 0.5008], ["Si", 0.5, 0.6667, 0.5008], ["Si", 0.5, 0.1667, 0.5008], ["Si", 0.6667, 0.5, 0.5008], ["Si", 0.8333, 0.8333, 0.5008], ["Si", 0.6667, 1.0, 0.5008], ["Si", 0.8333, 0.3333, 0.5008], ["Si", 0.0, 0.6667, 0.5008], ["Si", 0.0, 0.1667, 0.5008], ["C", 0.1667, 0.6667, 0.4867], ["C", 0.3333, 0.0, 0.4867], ["C", 0.1667, 0.1667, 0.4867], ["C", 0.3333, 0.5, 0.4867], ["C", 0.5, 0.8333, 0.4867], ["C", 0.5, 0.3333, 0.4867], ["C", 0.6667, 0.6667, 0.4867], ["C", 0.8333, 0.0, 0.4867], ["C", 0.6667, 0.1667, 0.4867], ["C", 0.8333, 0.5, 0.4867], ["C", 0.0, 0.8333, 0.4867], ["C", 0.0, 0.3333, 0.4867], ["Si", 0.1667, 0.6667, 0.4444], ["Si", 0.3333, 0.0, 0.4444], ["Si", 0.1667, 0.1667, 0.4444], ["Si", 0.3333, 0.5, 0.4444], ["Si", 0.5, 0.8333, 0.4444], ["Si", 0.5, 0.3333, 0.4444], ["Si", 0.6667, 0.6667, 0.4444], ["Si", 0.8333, 0.0, 0.4444], ["Si", 0.6667, 0.1667, 0.4444], ["Si", 0.8333, 0.5, 0.4444], ["Si", 0.0, 0.8333, 0.4444], ["Si", 0.0, 0.3333, 0.4444], ["C", 1.0, 0.5, 0.4305], ["C", 0.1667, 0.8333, 0.4305], ["C", 0.0, 0.0, 0.4305], ["C", 0.1667, 0.3333, 0.4305], ["C", 0.3333, 0.6667, 0.4305], ["C", 0.3333, 0.1667, 0.4305], ["C", 0.5, 0.5, 0.4305], ["C", 0.6667, 0.8333, 0.4305], ["C", 0.5, 1.0, 0.4305], ["C", 0.6667, 0.3333, 0.4305], ["C", 0.8333, 0.6667, 0.4305], ["C", 0.8333, 0.1667, 0.4305], ["Si", 1.0, 0.5, 0.3881], ["Si", 0.1667, 0.8333, 0.3881], ["Si", 0.0, 0.0, 0.3881], ["Si", 0.1667, 0.3333, 0.3881], ["Si", 0.3333, 0.6667, 0.3881], ["Si", 0.3333, 0.1667, 0.3881], ["Si", 0.5, 0.5, 0.3881], ["Si", 0.6667, 0.8333, 0.3881], ["Si", 0.5, 1.0, 0.3881], ["Si", 0.6667, 0.3333, 0.3881], ["Si", 0.8333, 0.6667, 0.3881], ["Si", 0.8333, 0.1667, 0.3881], ["C", 0.1667, 0.6667, 0.374], ["C", 0.3333, 0.0, 0.374], ["C", 0.1667, 0.1667, 0.374], ["C", 0.3333, 0.5, 0.374], ["C", 0.5, 0.8333, 0.374], ["C", 0.5, 0.3333, 0.374], ["C", 0.6667, 0.6667, 0.374], ["C", 0.8333, 0.0, 0.374], ["C", 0.6667, 0.1667, 0.374], ["C", 0.8333, 0.5, 0.374], ["C", 0.0, 0.8333, 0.374], ["C", 0.0, 0.3333, 0.374], ["H", 0.1667, 0.6667, 0.35], ["H", 0.3333, 0.0, 0.35], ["H", 0.1667, 0.1667, 0.35], ["H", 0.3333, 0.5, 0.35], ["H", 0.5, 0.8333, 0.35], ["H", 0.5, 0.3333, 0.35], ["H", 0.6667, 0.6667, 0.35], ["H", 0.8333, 0.0, 0.35], ["H", 0.6667, 0.1667, 0.35], ["H", 0.8333, 0.5, 0.35], ["H", 0.0, 0.8333, 0.35], ["H", 0.0, 0.3333, 0.35], ["Si", 0.9945, 0.4986, 0.0006], ["Si", 0.1652, 0.8313, 0.9996], ["Si", 0.998, 0.0006, 0.9997], ["Si", 0.1628, 0.3336, 0.9994], ["Si", 0.33, 0.6648, 0.0005], ["Si", 0.3297, 0.1646, 0.9999], ["Si", 0.4977, 0.4965, 0.001], ["Si", 0.663, 0.8307, 0.0001], ["Si", 0.497, 0.9979, 0.9997], ["Si", 0.66, 0.3302, 0.9979], ["Si", 0.8301, 0.6701, 0.9991], ["Si", 0.8338, 0.1696, 0.0009], ["C", 0.1635, 0.6642, 0.0141], ["C", 0.3314, 0.999, 0.0136], ["C", 0.1642, 0.167, 0.0134], ["C", 0.3314, 0.4985, 0.0137], ["C", 0.4973, 0.8322, 0.0139], ["C", 0.4972, 0.3307, 0.014], ["C", 0.663, 0.6653, 0.0144], ["C", 0.8301, 0.9996, 0.0136], ["C", 0.6642, 0.1666, 0.0133], ["C", 0.8271, 0.4994, 0.0127], ["C", 0.9992, 0.834, 0.0135], ["C", 0.9985, 0.3341, 0.0148], ["Si", 0.1661, 0.6661, 0.0563], ["Si", 0.333, 0.9998, 0.056], ["Si", 0.1662, 0.1667, 0.0559], ["Si", 0.3328, 0.4995, 0.0562], ["Si", 0.4996, 0.8332, 0.0562], ["Si", 0.4999, 0.3328, 0.0562], ["Si", 0.666, 0.6664, 0.0564], ["Si", 0.8326, 0.9998, 0.0561], ["Si", 0.6661, 0.167, 0.0559], ["Si", 0.8315, 0.4997, 0.0557], ["Si", 0.0, 0.8334, 0.0559], ["Si", 1.0, 0.3335, 0.0566], ["C", 0.1667, 0.5, 0.0703], ["C", 0.3333, 0.8333, 0.0703], ["C", 0.1667, 1.0, 0.0703], ["C", 0.3333, 0.3333, 0.0703], ["C", 0.5, 0.6667, 0.0703], ["C", 0.5, 0.1667, 0.0703], ["C", 0.6667, 0.5, 0.0703], ["C", 0.8333, 0.8333, 0.0703], ["C", 0.6667, 1.0, 0.0703], ["C", 0.8333, 0.3333, 0.0703], ["C", 0.0, 0.6667, 0.0703], ["C", 0.0, 0.1667, 0.0703], ["Si", 0.1667, 0.5, 0.1127], ["Si", 0.3333, 0.8333, 0.1127], ["Si", 0.1667, 1.0, 0.1127], ["Si", 0.3333, 0.3333, 0.1127], ["Si", 0.5, 0.6667, 0.1127], ["Si", 0.5, 0.1667, 0.1127], ["Si", 0.6667, 0.5, 0.1127], ["Si", 0.8333, 0.8333, 0.1127], ["Si", 0.6667, 1.0, 0.1127], ["Si", 0.8333, 0.3333, 0.1127], ["Si", 0.0, 0.6667, 0.1127], ["Si", 0.0, 0.1667, 0.1127], ["C", 0.1667, 0.6667, 0.1269], ["C", 0.3333, 0.0, 0.1269], ["C", 0.1667, 0.1667, 0.1269], ["C", 0.3333, 0.5, 0.1269], ["C", 0.5, 0.8333, 0.1269], ["C", 0.5, 0.3333, 0.1269], ["C", 0.6667, 0.6667, 0.1269], ["C", 0.8333, 0.0, 0.1269], ["C", 0.6667, 0.1667, 0.1269], ["C", 0.8333, 0.5, 0.1269], ["C", 0.0, 0.8333, 0.1269], ["C", 0.0, 0.3333, 0.1269], ["Si", 0.1667, 0.6667, 0.1691], ["Si", 0.3333, 0.0, 0.1691], ["Si", 0.1667, 0.1667, 0.1691], ["Si", 0.3333, 0.5, 0.1691], ["Si", 0.5, 0.8333, 0.1691], ["Si", 0.5, 0.3333, 0.1691], ["Si", 0.6667, 0.6667, 0.1691], ["Si", 0.8333, 0.0, 0.1691], ["Si", 0.6667, 0.1667, 0.1691], ["Si", 0.8333, 0.5, 0.1691], ["Si", 0.0, 0.8333, 0.1691], ["Si", 0.0, 0.3333, 0.1691], ["C", 1.0, 0.5, 0.1831], ["C", 0.1667, 0.8333, 0.1831], ["C", 0.0, 0.0, 0.1831], ["C", 0.1667, 0.3333, 0.1831], ["C", 0.3333, 0.6667, 0.1831], ["C", 0.3333, 0.1667, 0.1831], ["C", 0.5, 0.5, 0.1831], ["C", 0.6667, 0.8333, 0.1831], ["C", 0.5, 1.0, 0.1831], ["C", 0.6667, 0.3333, 0.1831], ["C", 0.8333, 0.6667, 0.1831], ["C", 0.8333, 0.1667, 0.1831], ["Si", 1.0, 0.5, 0.2255], ["Si", 0.1667, 0.8333, 0.2255], ["Si", 0.0, 0.0, 0.2255], ["Si", 0.1667, 0.3333, 0.2255], ["Si", 0.3333, 0.6667, 0.2255], ["Si", 0.3333, 0.1667, 0.2255], ["Si", 0.5, 0.5, 0.2255], ["Si", 0.6667, 0.8333, 0.2255], ["Si", 0.5, 1.0, 0.2255], ["Si", 0.6667, 0.3333, 0.2255], ["Si", 0.8333, 0.6667, 0.2255], ["Si", 0.8333, 0.1667, 0.2255], ["C", 0.1667, 0.6667, 0.2396], ["C", 0.3333, 0.0, 0.2396], ["C", 0.1667, 0.1667, 0.2396], ["C", 0.3333, 0.5, 0.2396], ["C", 0.5, 0.8333, 0.2396], ["C", 0.5, 0.3333, 0.2396], ["C", 0.6667, 0.6667, 0.2396], ["C", 0.8333, 0.0, 0.2396], ["C", 0.6667, 0.1667, 0.2396], ["C", 0.8333, 0.5, 0.2396], ["C", 0.0, 0.8333, 0.2396], ["C", 0.0, 0.3333, 0.2396], ["H", 0.1667, 0.6667, 0.2636], ["H", 0.3333, 0.0, 0.2636], ["H", 0.1667, 0.1667, 0.2636], ["H", 0.3333, 0.5, 0.2636], ["H", 0.5, 0.8333, 0.2636], ["H", 0.5, 0.3333, 0.2636], ["H", 0.6667, 0.6667, 0.2636], ["H", 0.8333, 0.0, 0.2636], ["H", 0.6667, 0.1667, 0.2636], ["H", 0.8333, 0.5, 0.2636], ["H", 0.0, 0.8333, 0.2636], ["H", 0.0, 0.3333, 0.2636], ["O", 0.9811, 0.8205, 0.6941], ["O", 0.7939, 0.2488, 0.8487], ["O", 0.5605, 0.385, 0.7708], ["Zr", 0.0148, 0.213, 0.6822], ["O", 0.6212, 0.3962, 0.9003], ["O", 0.6681, 0.8485, 0.6493], ["O", 0.1588, 0.8248, 0.785], ["O", 0.1738, 0.8224, 0.9635], ["O", 0.7457, 0.0987, 0.7808], ["O", 0.9865, 0.9995, 0.9632], ["Zr", 0.722, 0.4792, 0.7379], ["Zr", 0.1763, 0.0088, 0.6823], ["O", 0.3848, 0.4721, 0.7252], ["O", 0.9588, 0.0311, 0.7633], ["Zr", 0.8532, 0.8654, 0.9327], ["O", 0.3509, 0.4053, 0.8427], ["Ca", 0.659, 0.8712, 0.8026], ["Zr", 0.29, 0.8761, 0.7394], ["O", 0.1573, 0.8297, 0.6516], ["O", 0.8646, 0.6747, 0.7663], ["O", 0.9304, 0.2389, 0.7224], ["O", 0.8604, 0.4715, 0.7054], ["Zr", 0.4828, 0.4368, 0.8082], ["O", 0.0139, 0.5656, 0.8174], ["Zr", 0.9957, 0.64, 0.6794], ["Zr", 0.0225, 0.4591, 0.734], ["O", 0.9573, 0.7346, 0.8552], ["O", 0.3353, 0.1725, 0.9633], ["O", 0.0999, 0.5535, 0.9131], ["Zr", 0.6689, 0.1175, 0.9346], ["O", 0.9845, 0.4917, 0.9641], ["O", 0.5045, 0.2012, 0.8303], ["Zr", 0.4699, 0.6713, 0.7442], ["O", 0.6424, 0.3184, 0.9601], ["O", 0.4959, 0.4881, 0.9635], ["Zr", 0.9302, 0.8526, 0.74], ["O", 0.6727, 0.8345, 0.7515], ["O", 0.5546, 0.0965, 0.8941], ["O", 0.8344, 0.3966, 0.7617], ["Zr", 0.4968, 0.6532, 0.9347], ["O", 0.1848, 0.1908, 0.6978], ["Ca", 0.4612, 0.8834, 0.8709], ["O", 0.9749, 0.781, 0.915], ["Zr", 0.2509, 0.3122, 0.8807], ["O", 0.3753, 0.7727, 0.7683], ["Zr", 0.216, 0.6861, 0.8001], ["O", 0.414, 0.0561, 0.7677], ["Zr", 0.3441, 0.4965, 0.6813], ["O", 0.2644, 0.1862, 0.7925], ["O", 0.3508, 0.6725, 0.6517], ["Zr", 0.8947, 0.6667, 0.813], ["O", 0.4852, 0.6059, 0.7893], ["O", 0.8419, 0.188, 0.9638], ["Ca", 0.6335, 0.2243, 0.7859], ["O", 0.1382, 0.4394, 0.6975], ["O", 0.336, 0.6658, 0.9635], ["Zr", 0.0181, 0.3607, 0.9339], ["O", 0.0098, 0.0101, 0.6517], ["O", 0.0018, 0.1771, 0.8332], ["O", 0.0536, 0.2682, 0.8947], ["O", 0.3015, 0.1757, 0.8979], ["O", 0.0067, 0.5146, 0.6489], ["Zr", 0.774, 0.0502, 0.7393], ["Ca", 0.9477, 0.3315, 0.8074], ["Zr", 0.2367, 0.7431, 0.9299], ["O", 0.3774, 0.4469, 0.912], ["O", 0.3781, 0.7643, 0.7144], ["O", 0.1599, 0.0028, 0.837], ["O", 0.6645, 0.3189, 0.6501], ["O", 0.3564, 0.0009, 0.6992], ["O", 0.859, 0.9665, 0.7052], ["O", 0.6888, 0.9276, 0.8524], ["Zr", 0.0965, 0.901, 0.8812], ["O", 0.8729, 0.8545, 0.8129], ["Ca", 0.751, 0.7508, 0.8639], ["O", 0.8618, 0.1768, 0.651], ["Ca", 0.8401, 0.5343, 0.9295], ["O", 0.6589, 0.8188, 0.9629], ["O", 0.1089, 0.6803, 0.721], ["Zr", 0.4537, 0.3148, 0.9329], ["O", 0.4151, 0.7447, 0.9093], ["O", 0.1527, 0.9661, 0.7333], ["O", 0.5054, 0.9974, 0.9628], ["O", 0.685, 0.5392, 0.8273], ["Ca", 0.337, 0.2324, 0.7422], ["Zr", 0.5509, 0.1796, 0.6819], ["O", 0.5067, 0.0029, 0.6487], ["O", 0.8321, 0.6621, 0.6506], ["Zr", 0.046, 0.0604, 0.807], ["Zr", 0.3255, 0.0296, 0.8102], ["O", 0.1522, 0.3405, 0.9628], ["O", 0.6294, 0.0494, 0.705], ["O", 0.7439, 0.6592, 0.717], ["O", 0.5558, 0.3059, 0.7141], ["O", 0.7585, 0.0125, 0.9145], ["O", 0.3468, 0.1519, 0.6521], ["O", 0.9421, 0.9712, 0.8854], ["O", 0.2564, 0.867, 0.8936], ["O", 0.8231, 0.6836, 0.963], ["Zr", 0.8524, 0.1064, 0.8735], ["Zr", 0.7693, 0.7783, 0.6795], ["O", 0.6716, 0.7028, 0.9104], ["O", 0.3553, 0.8595, 0.8262], ["O", 0.487, 0.4948, 0.6511], ["O", 0.1357, 0.4948, 0.7722], ["Zr", 0.5035, 0.8564, 0.679], ["Zr", 0.6394, 0.2696, 0.8699], ["O", 0.1784, 0.3427, 0.6498], ["O", 0.5525, 0.7037, 0.6952], ["O", 0.8187, 0.2987, 0.9106]]}, "definitions": "The barrier for holes is the channel's valence edge less the insulator's, and that for electrons is the insulator's conduction edge less the channel's. By our own rule, the glass's valence edge passes over one filled level for every 20 anions, which in oxides usually puts it 0.2 to 0.7 eV under the highest, and with nitrogen can put it further. Its conduction edge passes over up to as many empty levels that are spread over fewer than ten atoms.", "run_times": ["r²SCAN and HSE06 on the channel's crystal (8 atoms): 8 s on 16 vCPUs (Intel Xeon).", "melt, quench and vibrations of the glass with PET-MAD, 6 runs (98 atoms): 1,842 to 2,009 s each on 4 vCPUs (AMD EPYC).", "r²SCAN relaxation of the glass in the DFT code, 6 runs (98 atoms): 168 to 707 s each on 16 vCPUs (AMD EPYC, Intel Xeon).", "levels of the glass in the DFT code, once with HSE06 and twice with dielectric-dependent PBE0, 6 runs (98 atoms): 200 to 255 s each on 16 vCPUs (AMD EPYC).", "melt and quench of the insulator on the channel with PET-MAD, 10 runs (278 atoms): 494 to 1,716 s each on 16 vCPUs (AMD EPYC, Intel Xeon).", "r²SCAN relaxation of the stack in the DFT code, 10 runs (374 atoms): 199 to 509 s each on 16 vCPUs (Intel Xeon)."]}